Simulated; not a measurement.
{"formula": "Cd3BeS4", "space_group": "I-42m", "property": "point defect", "of": {"defect": "Cd vacancy", "site": ["Cd", "2a", 0, 0, 0]}, "method": {"name": "r²SCAN supercell at one k-point, searched from several starting structures in PBEsol, corrected for its size, and set against HSE06's band edges", "program": "VASP 6.6.1, with our DFT code for the band edges and the permittivity, and pydefect 0.10.1 for the correction", "known_error": "This sort of defect wasn't checked systematically, but donors' levels deeper than 0.1 eV were 0.4 eV from measured ones on average, and anion vacancies' 0.6 eV, and localised holes were up to 0.8 eV too deep; formation energies were 0.5 eV off for Schottky and Frenkel pairs, nearly all in halides, and a like calculation of neutral oxygen vacancies was 0.8 eV off."}, "notes": ["At a charge of 0 or above, the vacancy's holes can bond the anions around it in many ways. So further starting structures brought those anions together, or moved one towards the empty site. The most promising new structures, if any, were also relaxed in r²SCAN, and count where it finds them clearly lower. A still lower one isn't ruled out.", "The remaining notes are on the crystal's structure and ground state.", "The gap in r²SCAN is typically 20 to 30% too narrow, by our tests."], "caution": "Some of these results are doubtful; see the notes after them.", "values": {"host_band_gap_eV": 2.71, "stable_charges": [2, -1, -2], "transition_levels": [{"charges": "+2/-1", "above_valence_band_eV": null, "below_conduction_band_eV": null}, {"charges": "-1/-2", "above_valence_band_eV": 1.33, "below_conduction_band_eV": 1.38, "kind": "hole localised at the defect"}], "formation_energy_with_fermi_level_at_valence_band_top_eV": {"+4": 0.86, "+2": 0.85, "+1": 2.1, "0": 2.8, "-1": 3.15, "-2": 4.47}, "formation_energy_with_fermi_level_in_mid_gap_eV": 1.77, "growth_for_these_energies": {"favours_the_defect": "most", "chemical_potentials_from_elements_at_0_K_eV": {"Cd": -1.62}, "in_equilibrium_with": ["the phases into which the crystal would decompose, in its place", "elemental S", "solid CdS from the Materials Project"]}, "opposite_growth": {"chemical_potentials_from_elements_at_0_K_eV": {"Cd": 0.0}, "in_equilibrium_with": ["the phases into which the crystal would decompose, in its place", "elemental Cd"], "adds_to_formation_energy_eV": 1.62}, "unpaired_electrons": {"+2": 0, "-1": 1, "-2": 0}, "capture_of_a_carrier": {"charge_before": -1, "captures": "electron", "zero_phonon_line_eV": 1.38, "relaxation_energy_eV": 0.53, "mean_phonon_energy_meV": 35, "huang_rhys_factor": 15.2, "classical_barrier_to_nonradiative_capture_eV": 0.34, "emission_peak_if_radiative_eV": 0.85, "emission_width_at_300_K_eV": 0.42}}, "structure": {"cell": {"a": 5.634, "c": 11.119}, "sites": [["Cd", "2a", 0, 0, 0], ["Cd", "4d", 0, 0.5, 0.25], ["Be", "2b", 0, 0, 0.5], ["S", "8i", 0.2186, 0.2186, 0.3887]], "relaxed_in": "r²SCAN", "starting_structure": "a calculated one from the Alexandria database"}, "ground_state": {"method": "r²SCAN", "program": "our DFT code", "energy_above_hull_meV_per_atom": 32, "magnetic_order": "none"}, "notes_on_the_results": {"notes": ["Charges from +4 to −2 were calculated, in a supercell of 48 atoms whose images lie 10.5 Å apart. There, at one mean-value k-point, away from Γ, VASP relaxed 31 defect structures with PBEsol, and then, with r²SCAN, the best at each charge that the defect held. A relaxation stops, often at its first step in the second functional, once it is predicted to gain under 4 meV more in the first or 8 meV in the second, and that gain is counted. One that runs out of steps may have up to 50 meV left. The size correction (after Kumagai and Oba) uses a static permittivity of 8.9 to 9.2 by axis. Of two sites it is on the one that is lowest at a charge of −2, by 0.15 eV in PBEsol. Its other charges were started only there, and on another site its levels may differ.", "Aligned by the mean electrostatic potential, HSE06's valence-band top lies 0.39 eV below r²SCAN's, and its conduction-band bottom 0.16 eV above r²SCAN's, whose gap is 2.15 eV with the supercell's settings. Unless it is said below, a deep level stays put while those edges move, so its depth changes by that edge's shift.", "The level (+2/−1) isn't settled, since if the localised hole comes out too deep, it comes out too near the valence band. The crossing (+2/−2) doesn't depend on that, and lies 0.91 eV above the valence-band top. At the level (−1/−2) the hole is localised on a single S (one with 1 Be and 2 Cd neighbours). Its energy is taken from the orbital that it empties, in the distorted cell with that orbital filled, since r²SCAN would spread it out, and moves with the valence-band top from r²SCAN to HSE06.", "At a charge of −2, its 4 nearest S (at first 2.56 Å away) move about 0.05 Å inwards. At a charge of +2, one S atom nearby moves 3.2 Å, into the empty site, and then has 3 S at 2.10 to 2.53 Å. At a charge of −1 the defect has the localised hole. 67% of its orbital is on one S, with 10% on another S nearby. The first S's bond to Be, of 2.05 Å, lengthens by 0.08 Å, and its 2 bonds to Cd, of 2.47 Å, lengthen by 0.10 Å. The S moves 0.33 Å relative to those neighbours.", "At a charge of +4 it or the atoms near it can rearrange, but the best such structure that was found misses being stable by 0.01 eV where it comes nearest: one S atom nearby moves 2.2 Å, into the empty site, and then has 2 S at 1.98 to 2.12 Å, while one other S atom moves 2.0 Å towards the site, and 4 atoms have between them formed 3 S–S bonds of 1.98 to 2.13 Å.", "These energies put the crystal 32 meV per atom above its competing phases of other formulas, so it is taken as level with them, which narrows the chemical potentials' range or fixes them.", "At a charge of −1 the defect can capture an electron from the conduction-band bottom, which frees 1.38 eV. The atoms then move, by 3.9 amu^½ Å in mass-weighted distance, and give 0.53 eV to phonons, so the emission peaks at 0.85 eV. Of that relaxation, 0.14 eV is the correction for the cell's size, mostly for the ions' polarisation beyond it. The motion and its forces are only those within the cell. By the forces that set off that motion, the phonons' mean energy is 35 meV, and so the Huang–Rhys factor is 15. That makes the band 0.32 eV wide at half its height in the cold, and 0.42 eV at 300 K. The two states' parabolas cross 0.34 eV up, which is the classical barrier to capture without light. Any error in HSE06's gap passes into these energies. Stiff modes rule the phonons' mean energy, so the Huang–Rhys factor is a lower bound. In our tests in GaN, this method's emission peaks were 0.15 to 0.9 eV too low.", "These numbers aren't settled, and are only for information. Counted from the valence-band top, the runs put the level (+2/−1) at 0.77 eV.", "With the Fermi level less than 0.47 eV below the conduction-band bottom its energy is below zero, so it would form until it had pushed the Fermi level back.", "The size correction reaches 2.2 eV, so the energy at a charge of +4 is less sure. At a charge of +2 it has in effect become S on Cd's site beside a vacancy of S. No barrier to that change was calculated, so a plain vacancy may persist, with other levels. Only the nearest neighbours are listed, so longer bonds may be left out. HSE06 often makes so wide a gap too narrow, by a few tenths of an eV or, in the widest, by over 2 eV, so levels may lie further from one edge or both than is given, and one just inside the true gap may be missed. The edges' error also passes into the formation energies of charged states, and of those with a shallow or localised carrier."]}, "run_times": {"this_property": ["Our DFT code, r²SCAN single point (8 atoms, 75 k-points): 5 s on 4 vCPUs (AMD EPYC 9R45).", "Our DFT code, HSE06 single point with band energies (8 atoms, 75 k-points, bands at 2 k-points): 43 s on 16 vCPUs (Intel Xeon).", "Our DFT code, r²SCAN single point with band energies (8 atoms, 5×5×5 k-mesh, bands at 4 k-points): 8 s on 4 vCPUs (Intel Xeon Platinum 8175M).", "Our DFT code, r²SCAN DFPT Γ-point phonons, permittivity and Born charges with their ground state (8 atoms, 5×5×5 k-mesh, further k-points of its own for the field's response): 28 s on 16 vCPUs (AMD EPYC).", "pydefect, finite-size charge corrections, 38 runs: 2 to 4 s each on 4 vCPUs, summing to 1.7 min.", "Its runs, timed or not, include those on the perfect crystal, and any on an element, but not those behind its hull of competing phases."]}}